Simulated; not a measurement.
{"formula": "K2TbErSe4", "space_group": "P2/m", "property": "effective masses", "method": {"name": "r²SCAN+rVV10 without spin–orbit coupling or phonons, as the bare bands' conductivity masses, averaged over each edge's carriers at 300 K", "program": "Our DFT code and BoltzTraP2 26.3.1", "known_error": "We have no test with 4f electrons in the core, and in our tests against HSE06 with spin–orbit coupling, r²SCAN's mean masses were 8% off for the electrons of 12 semiconductors and 13% off for the holes of nine, which were mostly too light."}, "notes": ["A carrier's mass is the harmonic mean over directions.", "The distance to the next band is the least at one k-point, among the states within 0.1 eV of the edge.", "Real 4f levels, which are left out, can lie within the gap, and then take the place of a band edge.", "Coordinates of k are in the reciprocal axes of the conventional cell.", "The remaining notes are on the crystal's structure and ground state.", "Tb and Er are calculated as trivalent, with their 4f electrons held in the core, so those moments and levels are left out. Their PAW files are pslibrary's, regenerated with an added f projector that was set by agreement with VASP.", "The gap in r²SCAN+rVV10 is usually too narrow, but the 4f levels that are left out, above all Pr's and Tb's, can really lie inside a wide gap, and make the real one narrower still."], "values": {"electron_mass_mₑ": 0.53, "electron_masses_by_direction_mₑ": {"along b": 0.46, "at 3° from a": 0.48, "at 3° from the normal to the ab plane": 0.73}, "electron_density_of_states_mass_mₑ": 1.1, "effective_density_of_conduction_states_at_300_K_per_cm3": 3e+19, "conduction_bottom_at": "zone-boundary point k = (0.5, 0.5, −0.5)", "distance_to_the_next_conduction_band_eV": 0.01, "hole_mass_mₑ": 0.69, "hole_masses_by_direction_mₑ": {"along b": 0.5, "along a": 0.5, "normal to the ab plane": 3.0}, "hole_density_of_states_mass_mₑ": 1.3, "effective_density_of_valence_states_at_300_K_per_cm3": 3.8e+19, "valence_top_at": "Γ", "distance_to_the_next_valence_band_eV": 0.0}, "structure": {"cell": {"a": 7.203, "b": 4.157, "c": 7.924, "beta": 107.63}, "sites": [["K", "1a", 0, 0, 0], ["K", "1e", 0.5, 0.5, 0], ["Tb", "1f", 0, 0.5, 0.5], ["Er", "1g", 0.5, 0, 0.5], ["Se", "2m", 0.239, 0, 0.7078], ["Se", "2n", 0.2674, 0.5, 0.2936]], "relaxed_in": "r²SCAN+rVV10", "starting_structure": "a calculated one from the Alexandria database"}, "ground_state": {"method": "r²SCAN+rVV10", "program": "our DFT code", "energy_above_hull_meV_per_atom": 0, "magnetic_order_without_4f_moments": "none"}, "notes_on_the_results": {"notes": ["The conduction band comes within 0.02 eV of its bottom at Γ too.", "Two bands meet at the valence top, to within 5 meV."]}, "run_times": {"this_property": ["Our DFT code, r²SCAN+rVV10 single point with band energies, 5 runs (8 atoms, 48 k-points): from 9 s (bands at 74 k-points) to 24 s (bands at 320 k-points) on 16 vCPUs (Intel Xeon), summing to 80 s.", "BoltzTraP2, band interpolation and Boltzmann transport (8 atoms, 5 bands, 574 irreducible k-points): 6 s on 4 vCPUs (AMD EPYC).", "Together these used 22 vCPU-minutes."]}}